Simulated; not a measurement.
{"formula": "CdGeAs2", "space_group": "I-42d", "property": "sound speeds, the Debye temperature, and rough estimates of the thermal conductivity", "method": {"name": "Christoffel's equation for sound, starting from the crystal as relaxed in revPBE+D3", "program": "dft", "run_in": "revPBE+D3", "by_quantity": ["Debye temperature, longitudinal speed of sound, transverse speed of sound: revPBE+D3, from the elastic constants"], "in_general": "The elastic constants, from strained cells in the ground state's own method, give the speeds and the Debye temperature. Cahill's model gives the conductivity of a glass, and Slack's formula a rough one for the crystal, with no scattering calculated and the anharmonicity guessed from Poisson's ratio. In our test on 51 measured crystals, with r²SCAN's elastic constants, Slack's was typically off by a factor of 2.6, either way. The ground state's own program gives the stresses. Our own scripts fit the elastic constants to them, and apply the published formulas."}, "structure": {"cell": {"a": 5.952, "c": 11.2}, "sites": [["Cd", "4a", 0, 0, 0], ["Ge", "4b", 0, 0, 0.5], ["As", "8d", 0.2768, 0.25, 0.125]], "relaxed_in": "revPBE+D3", "starting_structure": "a calculated one from the Materials Project"}, "values": {"longitudinal_sound_speed_of_a_polycrystal_in_km/s": 4.16, "shear_sound_speed_of_a_polycrystal_in_km/s": 2.19, "Debye_mean_of_the_sound_speeds_in_km/s": 2.42, "highest_sound_speed_in_any_direction_in_km/s": 4.44, "lowest_sound_speed_in_any_direction_in_km/s": 1.67, "acoustic_impedance_of_a_polycrystal_in_MRayl": 23.3, "Debye_temperature_from_the_elastic_constants_in_K": 247, "least_lattice_thermal_conductivity_at_300_K_by_Cahill's_model_in_W/(m_K)": 0.53, "lattice_thermal_conductivity_at_300_K_by_Slack's_formula_in_W/(m_K)": 2.9}, "notes_on_the_results": {"notes": ["Sound, from the elastic constants by the DFT code's revPBE+D3: in a polycrystal 4.16 km/s lengthwise and 2.19 in shear, from a bulk modulus of 61.1 GPa, a shear modulus of 26.9 GPa and a density of 5.61 g/cm³. Its acoustic impedance is 23.3 MRayl.", "The three waves' speeds in km/s are 3.96, 2.60 and 2.52 along a; 3.68, 2.60 and 2.60 along c. Over all directions they range from 1.67 to 4.44.", "Debye temperature: 247 K, from a mean speed of 2.42 km/s, which is over the single crystal's directions and weights the slowest waves most.", "Cahill's model gives 0.53 W/(m K) at 300 K for the conductivity that its lattice would have as a glass, which is roughly the least that it could have.", "Slack's formula gives 2.9 W/(m K) at 300 K, for 8 atoms in the primitive cell and a Grüneisen parameter of 1.82, which is only guessed from Poisson's ratio, 0.31. No scattering of phonons was calculated."]}, "run_times": {"this_calculation": ["revPBE+D3 relaxation in a fixed cell for the elastic constants, 4 runs (8 atoms, 12×12×12 k-mesh): from 65 s (4 steps) to 2.2 min (7 steps) on 16 vCPUs, summing to 7.1 min."]}}